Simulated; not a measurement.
{"formula": "Ca2Zn4GaAl3", "space_group": "P-4m2", "property": "orbital make-up of the electronic states", "method": {"name": "r²SCAN, with Löwdin's projections of the states", "program": "our DFT code", "known_error": "In our tests on 61 crystals, our DFT code and VASP agreed within 0.05 eV on a centre and 1 point on a share nine times in ten, but another choice of orbitals often changes a share by 10 to 60% of itself, and typically moves a centre by 0.1 eV, or by 0.3 for an early metal's d and 0.7 for a metal's p."}, "notes": ["Our DFT code projects the states on free atoms' orbitals, made orthogonal by Löwdin's method, and our own script averages over energy, so counts and shares are approximate.", "A shell's centre is the mean energy of the middle 80% of its filled states, over all its element's atoms, and its marks are the means around their 10% and 90% points. Its count includes its share of the bonds, so a formally empty shell has one too.", "In our tests against measurement (in arXiv:1505.05245 and arXiv:2007.11150), r²SCAN put the d states of Zn and Cd 1.6 to 3.2 eV too high.", "Energies are from the Fermi level, and states are counted down to −17 eV. A shell may have gaps between its marks, so its centre is a mean and needn't be a level. Weight in a distant band can pull a mark far out, and the centre too.", "Densities of states are of both spins, and are converged to about 5%, except beside narrow peaks and in dips. Those at the Fermi level are averaged over about 0.1 eV, so beside a steep edge they take in its tail.", "The rest of the states lies in shells that aren't named, such as most elements' outer s, or in no orbital, as between the atoms. Most metals' empty p shells aren't projected on, so their neighbours' counts and shares take in part of that weight.", "The empty d shell of Ca is projected on for the shares, and not for the counts.", "The d shell of Ca is wide enough to take in part of the neighbours' states, so its weight at the Fermi level can be too high."], "values": {"filled_shells": {"Zn 3d": {"electrons_per_atom": 9.9, "centre_eV": -7.57, "lower_mark_eV": -7.9, "upper_mark_eV": -7.3}, "Ga 4s": {"electrons_per_atom": 1.4, "centre_eV": -6.37, "lower_mark_eV": -9.4, "upper_mark_eV": -2.2}, "Ga 4p": {"electrons_per_atom": 2.9, "centre_eV": -2.98, "lower_mark_eV": -7.2, "upper_mark_eV": -0.6}, "Al 3p": {"electrons_per_atom": 3.1, "centre_eV": -2.55, "lower_mark_eV": -6.9, "upper_mark_eV": -0.5}}, "states_at_the_fermi_level_per_eV_per_atom": 0.34, "mean_states_per_eV_per_atom_in_ranges_from_the_fermi_level": {"−1.5 to 0 eV": 0.43, "−0.3 to 0 eV": 0.36, "0 to 0.3 eV": 0.35, "0 to 1.5 eV": 0.24}, "shares_at_the_fermi_level_percent": {"Al 3p": 45, "Ca 3d": 21, "Ga 4p": 11, "Zn 3d": 2, "Ga 4s": 1, "the rest": 20}, "states_at_the_fermi_level_per_eV_per_atom_of_its_element": {"Ca 3d": 0.36, "Zn 3d": 0.013, "Ga 4s": 0.045, "Ga 4p": 0.36, "Al 3p": 0.52}}, "structure": {"cell": {"a": 4.151, "c": 11.093}, "sites": [["Ca", "2g", 0, 0.5, 0.2508], ["Zn", "1a", 0, 0, 0], ["Zn", "1b", 0.5, 0.5, 0], ["Zn", "2g", 0, 0.5, 0.6396], ["Ga", "1c", 0.5, 0.5, 0.5], ["Al", "1d", 0, 0, 0.5], ["Al", "2g", 0, 0.5, 0.8648]], "relaxed_in": "r²SCAN", "starting_structure": "a calculated one from the Alexandria database"}, "ground_state": {"method": "r²SCAN", "program": "our DFT code", "energy_above_hull_meV_per_atom": 59, "magnetic_order": "none"}, "notes_on_the_results": {"notes": ["Within 1.5 eV of the Fermi level the density of states, per eV and atom and averaged over about 0.1 eV, is highest (0.51) at −1.25 eV. Within 1.5 eV of the Fermi level it is lowest (0.16) at +0.90 eV."]}, "run_times": {"this_property": ["Our DFT code, r²SCAN single point with density of states, 2 runs (10 atoms, 324 k-points, 1,536-point k-mesh for the density of states): 15 to 23 s each on 16 vCPUs (AMD EPYC).", "Of these, the runs added for the analysis of the shells (methods run: r²SCAN) used 6.1 vCPU-minutes.", "Of these, the runs added for the analysis of the Fermi level (methods run: r²SCAN) used 4.0 vCPU-minutes.", "A calculation may also rest on runs that weren't added for it."]}}